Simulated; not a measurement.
{"formula": "La8CuMn7O24", "space_group": "P4/mmm", "property": "electric field gradients and quadrupole couplings", "method": {"name": "r²SCAN+U (U = 3 eV on Cu and 1.7 eV on Mn)", "program": "dft", "known_error": "In our tests on 74 crystals, none a known magnet or with a U, 83 quadrupole couplings lay typically 10% from the measured ones, but small ones can be far off, and in four salts with nearly degenerate d orbitals Fe's Mössbauer splittings were mostly 1.6 to 3 times too large."}, "notes": ["The gradients are those of the magnetic state, whose order, uneven filling of the orbitals or slight distortion can give a site a gradient or an asymmetry that the structure's symmetry forbids. An NQR line leaves out the hyperfine field of that order, which would split it.", "The remaining notes are on the crystal's structure and ground state.", "r²SCAN+U can choose the wrong magnetic order, or give one to a crystal that really has none.", "With a U, an order of the d orbitals can distort a crystal far more than it really does."], "caution": "Some of these results are doubtful; see the notes after them.", "values": {"sites": null}, "structure": {"cell": {"a": 7.8, "c": 7.769}, "sites": [["La", "8r", 0.2469, 0.2469, 0.2466], ["Cu", "1a", 0, 0, 0], ["Mn", "1b", 0, 0, 0.5], ["Mn", "1c", 0.5, 0.5, 0], ["Mn", "1d", 0.5, 0.5, 0.5], ["Mn", "2e", 0, 0.5, 0.5], ["Mn", "2f", 0, 0.5, 0], ["O", "2g", 0, 0, 0.2532], ["O", "2h", 0.5, 0.5, 0.2493], ["O", "4i", 0, 0.5, 0.2489], ["O", "4l", 0.2595, 0, 0], ["O", "4m", 0.2491, 0, 0.5], ["O", "4n", 0.2489, 0.5, 0], ["O", "4o", 0.2501, 0.5, 0.5]], "relaxed_in": "r²SCAN+U (U = 3 eV on Cu and 1.7 eV on Mn)", "starting_structure": "a calculated one from the Open Quantum Materials Database"}, "ground_state": {"method": "r²SCAN+U", "program": "dft", "energy_above_hull_meV_per_atom": 43, "magnetic_order": "ferrimagnetic", "kind_of_order_is_decided_in_this_method": false}, "notes_on_the_results": {"notes": ["The gradients are for atoms at rest. Vzz is the tensor's principal value of largest size, in 10²¹ V/m², and η its asymmetry. C_Q is the size of eQVzz/h, for ⁵⁵Mn, which has spin 5/2 and Q = +330 mb (Stone, IAEA, INDC(NDS)-0833, 2021). A site's number counts its element's sites in the structure's order. None is given as a value, since a gradient at Mn didn't settle.", "The gradient at Mn1 didn't settle, since its Vzz of about −1.68 changes by 0.79 on a coarser mesh of k-points.", "The gradient at Mn2 didn't settle, since its Vzz of about −1.10 changes by 0.86 on a coarser mesh of k-points.", "The gradient at Mn3 didn't settle, since its Vzz of about −0.68 changes by 0.49 on a coarser mesh of k-points.", "The gradient at Mn4 didn't settle, since its Vzz of about −0.84 changes by 0.31 on a coarser mesh of k-points.", "At Mn5, Vzz = −1.76 at right angles to c (towards a neighbouring O) and η = 0.27, so ⁵⁵Mn has C_Q = 14.0 MHz and its highest NQR line at 4.15 MHz.", "By Löwdin's projections, Mn5's d orbitals hold 5.06 electrons, and dxy + dx²−y² − (dxz + dyz)/2 − dz² is +0.05, with z along the axis of Vzz. These counts move charge from anions to cations, so they compare only between sites with like neighbours, and to about 0.03 electron. A positive imbalance makes Vzz more positive, but uneven p orbitals, which aren't counted, often outweigh it.", "Vzz at other sites: La −0.65, Cu +11.7, O1 +4.99, O2 +5.35, O3 +5.57, O4 +4.25, O5 +5.40, O6 +5.48, O7 +5.36.", "At another element's site that isn't called unsure, a coarser mesh of k-points may change the gradient by up to a quarter, or by 0.04 × 10²¹ V/m² where it is small.", "The remaining notes are on the crystal's structure and ground state.", "The crystal's structure is within 0.1 Å of space group Pm-3m.", "The crystal's relaxation began in space group Pm-3m with 40 atoms in the primitive cell, and didn't keep that symmetry.", "The Mn ions lie on a symmetry axis and, by a rough count from the net moment, may have their d level partly filled, and no run started from a Jahn–Teller distortion that alternates from ion to ion. So r²SCAN+U could have missed a gap that needs such a distortion, or an order of the orbitals or charges.", "The electrons with a U may settle in several states, and this is the lowest that a search found in this cell.", "The crystal comes out as a metal with its U, which suits insulators: a U favours moments, and an order of charges or orbitals that would open a gap can be missed."]}, "run_times": {"this_property": ["r²SCAN+U single point with electric field gradients, 2 runs (40 atoms, spin-polarised): 64 s (250 k-points) and 82 s (108 k-points) on 16 vCPUs.", "r²SCAN+U single point (40 atoms, 256 k-points, spin-polarised): 78 s on 16 vCPUs (AMD EPYC).", "Together these used 60 vCPU-minutes."]}}